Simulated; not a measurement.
{"formula": "Pt3Ga2Ge", "space_group": "P2_1/m", "property": "orbital make-up of the electronic states", "method": {"name": "r²SCAN, with Löwdin's projections of the states", "program": "our DFT code", "known_error": "In our tests on 61 crystals, our DFT code and VASP agreed within 0.05 eV on a centre and 1 point on a share nine times in ten, but another choice of orbitals often changes a share by 10 to 60% of itself, and typically moves a centre by 0.1 eV, or by 0.3 for an early metal's d and 0.7 for a metal's p."}, "notes": ["Our DFT code projects the states on free atoms' orbitals, made orthogonal by Löwdin's method, and our own script averages over energy, so counts and shares are approximate.", "A shell's centre is the mean energy of the middle 80% of its filled states, over all its element's atoms, and its marks are the means around their 10% and 90% points. Its count includes its share of the bonds, so a formally empty shell has one too.", "Energies are from the Fermi level, and states are counted down to −12 eV, or −17 for Ga 4s, Ga 4p, Ge 4s and Ge 4p. A shell may have gaps between its marks, so its centre is a mean and needn't be a level. Weight in a distant band can pull a mark far out, and the centre too.", "Densities of states are of both spins, and are converged to about 5%, except beside narrow peaks and in dips. Those at the Fermi level are averaged over about 0.1 eV, so beside a steep edge they take in its tail.", "The rest of the states lies in shells that aren't named, such as most elements' outer s, or in no orbital, as between the atoms. Most metals' empty p shells aren't projected on, so their neighbours' counts and shares take in part of that weight.", "These states are calculated without spin–orbit coupling, which would split Pt 5d."], "caution": "The crystal's structure or ground state is in some doubt; see the notes after the results.", "values": {"filled_shells": {"Pt 5d": {"electrons_per_atom": 9.0, "centre_eV": -3.93, "lower_mark_eV": -6.2, "upper_mark_eV": -2.0}, "Ga 4s": {"electrons_per_atom": 1.2, "centre_eV": -7.12, "lower_mark_eV": -10.0, "upper_mark_eV": -1.8}, "Ga 4p": {"electrons_per_atom": 2.1, "centre_eV": -4.41, "lower_mark_eV": -8.9, "upper_mark_eV": -0.8}, "Ge 4s": {"electrons_per_atom": 1.5, "centre_eV": -9.09, "lower_mark_eV": -11.6, "upper_mark_eV": -1.9}, "Ge 4p": {"electrons_per_atom": 2.6, "centre_eV": -4.57, "lower_mark_eV": -7.9, "upper_mark_eV": -0.9}}, "states_at_the_fermi_level_per_eV_per_atom": 0.25, "mean_states_per_eV_per_atom_in_ranges_from_the_fermi_level": {"−1.5 to 0 eV": 0.36, "−0.3 to 0 eV": 0.26, "0 to 0.3 eV": 0.31, "0 to 1.5 eV": 0.3}, "shares_at_the_fermi_level_percent": {"Pt 5d": 37, "Ga 4p": 26, "Ge 4p": 16, "Ga 4s": 7, "Ge 4s": 4, "the rest": 9}, "states_at_the_fermi_level_per_eV_per_atom_of_its_element": {"Pt 5d": 0.19, "Ga 4s": 0.055, "Ga 4p": 0.2, "Ge 4s": 0.067, "Ge 4p": 0.24}}, "structure": {"cell": {"a": 6.151, "b": 3.869, "c": 8.226, "beta": 100.39}, "sites": [["Pt", "2e", 0.1124, 0.25, 0.1533], ["Pt", "2e", 0.2964, 0.25, 0.4986], ["Pt", "2e", 0.2709, 0.25, 0.8376], ["Ga", "2e", 0.5416, 0.25, 0.2875], ["Ga", "2e", 0.6911, 0.25, 0.9567], ["Ge", "2e", 0.9286, 0.25, 0.6296]], "relaxed_in": "r²SCAN", "starting_structure": "a calculated one from the Alexandria database"}, "ground_state": {"method": "r²SCAN", "program": "our DFT code", "energy_above_hull_meV_per_atom": 77, "magnetic_order": "none"}, "notes_on_the_results": {"notes": ["Within 1.5 eV of the Fermi level the density of states, per eV and atom and averaged over about 0.1 eV, is highest (0.51) at −1.30 eV. Within 1.5 eV of the Fermi level it is lowest (0.21) at +0.55 eV.", "The remaining notes are on the crystal's structure and ground state.", "The crystal's relaxation moved far from the starting structure."]}, "run_times": {"this_property": ["Our DFT code, r²SCAN single point with density of states (12 atoms, 270 k-points, 1,496-point k-mesh for the density of states): 81 s on 16 vCPUs (Intel Xeon)."]}}